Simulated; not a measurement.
{"formula": "Ag3Sc3TiS8", "space_group": "R-3m", "property": "effective masses", "method": {"name": "r²SCAN without spin–orbit coupling or phonons, as the bare bands' conductivity masses, averaged over each edge's carriers at 300 K", "program": "The DFT code and BoltzTraP2 26.3.1"}, "notes": ["A carrier's mass is the harmonic mean over directions.", "The distance to the next band is the least at one k-point, among the states within 0.1 eV of the edge.", "Spin–orbit coupling splits a degenerate valence top, and can make the holes' density-of-states mass lighter.", "Coordinates of k are in the reciprocal axes of the conventional cell.", "The remaining notes are on the crystal's structure and ground state.", "r²SCAN puts Cu's and Ag's filled d levels too high, so such a compound's gap is typically 0.6 to 1.1 eV too narrow, and can close."], "caution": "Some of these results are doubtful; see the notes after them.", "structure": {"cell": {"a": 7.387, "c": 19.266}, "sites": [["Ag", "9d", 0.5, 0, 0.5], ["Sc", "9e", 0.5, 0, 0], ["Ti", "3a", 0, 0, 0], ["S", "6c", 0, 0, 0.258], ["S", "18h", 0.1595, 0.8405, 0.0722]], "relaxed_in": "r²SCAN", "starting_structure": "a calculated one from the Alexandria database"}, "values": {"electron_mass_mₑ": 1.9, "electron_masses_by_direction_mₑ": {"in the ab plane": 1.5, "along c": 3.6}, "electron_density_of_states_mass_mₑ": 4.7, "effective_density_of_conduction_states_at_300_K_per_cm3": 2.6e+20, "conduction_bottom_at": "Γ", "distance_to_the_next_conduction_band_eV": 0.0, "hole_mass_mₑ": 0.64, "hole_masses_by_direction_mₑ": {"in the ab plane": 0.63, "along c": 0.66}, "hole_density_of_states_mass_mₑ": 1.9, "effective_density_of_valence_states_at_300_K_per_cm3": 6.4e+19, "valence_top_at": "zone-boundary point k = (0, 0, 1.5)", "distance_to_the_next_valence_band_eV": 0.0}, "ground_state": {"method": "r²SCAN", "program": "dft", "energy_above_hull_meV_per_atom": 42, "magnetic_order": "none"}, "notes_on_the_results": {"notes": ["Two bands meet at the conduction bottom.", "Two bands meet at the valence top.", "The gap of these bands, 0.92 eV, is well under HSE06's with spin–orbit coupling, 1.62, so their edges may be other states than the real ones, or have other shapes."], "on_the_method": {"known_error": "These bands' gap is far from HSE06's, which our tests don't cover, and a light band's mass can then be off by a factor of two or more."}}, "run_times": {"this_property": ["r²SCAN single point with band energies (15 atoms, 108 k-points, bands at 32 k-points): 19 s on 4 vCPUs (AMD EPYC).", "r²SCAN single point with band energies, 5 runs (15 atoms, 108 k-points): from 16 s (bands at 122 k-points) to 40 s (bands at 320 k-points) on 16 vCPUs (AMD EPYC), summing to 2.1 min.", "BoltzTraP2, band interpolation and Boltzmann transport (15 atoms, 6 bands, 566 irreducible k-points): 15 s on 4 vCPUs (AMD EPYC).", "Together these used 36 vCPU-minutes."]}}